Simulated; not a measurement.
{"formula": "SrBi2Se4", "space_group": "R-3m", "property": "lattice thermal conductivity", "of": {"temperature_K": 600}, "method": {"name": "the phonons' Boltzmann equation with three-phonon, four-phonon and isotope scattering, and wave-like tunnelling between branches, on forces from r²SCAN+rVV10", "program": "The DFT code, phono3py 4.13 and FourPhonon 1.3, with our own scripts for the force constants", "known_error": "In our test of r²SCAN+rVV10 near 300 K on 14 crystals of layers or chains, and none of molecules, it was typically a factor of 1.4 from the measured value, and mostly too high."}, "notes": ["The crystal is taken as perfectly ordered, and any mixing of its elements on one kind of site, as in a solid solution, would usually lower the conductivity, and greatly if their masses differ widely.", "The conductivity is a mean over directions, for the perfect lattice as it is at 0 K, whether or not that survives to this temperature.", "The force constants were fitted to the forces in 114 randomly displaced supercells, with Born charges found by perturbation theory with r²SCAN.", "The strongest bonds set the cubic forces' share, which says little of a loosely held atom.", "The carriers' medians are weighted by the heat that each mode carries, and that of the free path needn't be the product of the other two. These medians follow whichever modes still carry the heat, so more scattering can raise them.", "Branches are counted from the lowest at each wavevector.", "The phonons' mesh has 1,521 wavevectors, and a listed mode's share of the heat is that of all its equivalent wavevectors together. The modes nearest Γ also stand for the longer waves that the mesh misses, so their shares, and those of the lowest frequencies, depend on the mesh.", "Tunnelling between branches is in the conductivity, and is left out of the shares of the heat and of the medians.", "An element's sites are numbered in the order in which the structure lists them.", "Wavevectors q are in the reciprocal axes of the conventional cell.", "The vibrations are calculated without spin–orbit coupling, which can shift them with such heavy atoms.", "The remaining notes are on the crystal's structure and ground state.", "The ground state's two gaps alone don't show whether spin–orbit coupling has inverted the bands.", "Without spin–orbit coupling, the gap in r²SCAN+rVV10 of a compound of Pb, Bi or Po can be far wider than the real one, as it is in PbTe and Bi₂Te₃.", "With spin–orbit coupling a gap in r²SCAN+rVV10 is usually too narrow, unless the bands are inverted, so it needn't be nearer the real one than the gap without."], "caution": "Some of these results are doubtful; see the notes after them.", "structure": {"cell": {"a": 4.225, "c": 40.089}, "sites": [["Sr", "3a", 0, 0, 0], ["Bi", "6c", 0, 0, 0.4279], ["Se", "6c", 0, 0, 0.132], ["Se", "6c", 0, 0, 0.287]], "relaxed_in": "r²SCAN+rVV10", "starting_structure": "a calculated one, made by putting other elements into a structure from the Materials Project or the Crystallography Open Database and relaxing it with the learned potential PET-OMat"}, "values": {"conductivity_W_per_m_K": 1.1, "conductivity_by_axis_W_per_m_K": {"a": 1.4, "b": 1.4, "c": null}, "isotopically_pure_conductivity_W_per_m_K": 1.1, "conductivity_in_100_nm_grains_W_per_m_K": 0.95, "frequency_below_which_heat_is_carried_in_100_nm_grains_cm-1": {"50%": 39, "90%": 119}, "percent_of_heat_by_the_lowest_three_branches_in_100_nm_grains": 59, "lattice_thermal_diffusivity_mm2_per_s": 0.82, "isochoric_heat_capacity_MJ_per_m3_K": 1.39, "heat_carriers": {"median_free_path_nm": 12, "median_speed_km_per_s": 1.5, "median_lifetime_ps": 7.6, "percent_of_heat_capacity_that_carries_half_the_heat": 1.6}, "frequency_below_which_heat_is_carried_cm-1": {"50%": 33, "90%": 105}, "percent_of_heat_by_frequency_cm-1": {"0 to 20": 26, "20 to 40": 34, "40 to 60": 19, "60 to 80": 9, "80 to 100": 2, "100 to 120": 3, "120 to 140": 4, "over 140": 3}, "percent_of_heat_by_branch": {"1": 27, "2": 19, "3": 20, "4": 7, "5": 6, "6": 5, "7 to 21": 16}, "modes_that_carry_the_most_heat": [{"branch": 2, "at": "q = (1/13, 0, 1/3)", "equivalent_wavevectors": 6, "frequency_cm-1": 13, "speed_km_per_s": 1.9, "lifetime_ps": 45, "percent_of_heat": 2.8}, {"branch": 3, "at": "q = (1/13, 0, 0)", "equivalent_wavevectors": 6, "frequency_cm-1": 24, "speed_km_per_s": 3.3, "lifetime_ps": 12, "percent_of_heat": 2.5}, {"branch": 3, "at": "q = (0, 1/13, 1/3)", "equivalent_wavevectors": 6, "frequency_cm-1": 23, "speed_km_per_s": 3.1, "lifetime_ps": 15, "percent_of_heat": 2.5}, {"branch": 3, "at": "q = (0, 0, 1/3)", "equivalent_wavevectors": 2, "frequency_cm-1": 7, "speed_km_per_s": 2.5, "lifetime_ps": 190, "percent_of_heat": 2.4}, {"branch": 1, "at": "q = (1/13, 0, 0)", "equivalent_wavevectors": 6, "frequency_cm-1": 13, "speed_km_per_s": 2.0, "lifetime_ps": 28, "percent_of_heat": 2.3}, {"branch": 1, "at": "q = (1/13, 0, 1/3)", "equivalent_wavevectors": 6, "frequency_cm-1": 11, "speed_km_per_s": 1.6, "lifetime_ps": 50, "percent_of_heat": 2.2}, {"branch": 2, "at": "q = (1/13, 0, 0)", "equivalent_wavevectors": 6, "frequency_cm-1": 15, "speed_km_per_s": 2.1, "lifetime_ps": 23, "percent_of_heat": 2.0}, {"branch": 2, "at": "q = (1/13, 0, 2/3)", "equivalent_wavevectors": 6, "frequency_cm-1": 13, "speed_km_per_s": 1.6, "lifetime_ps": 64, "percent_of_heat": 2.0}], "heat_capacity_weighted_anharmonic_linewidth_percent_of_frequency": 6.0, "cubic_forces_at_classical_thermal_displacements_percent_of_harmonic": 29, "four_phonon_percent_of_heat_carrying_phonons_scattering": 15, "tunnelling_percent_of_conductivity": 20}, "ground_state": {"method": "r²SCAN+rVV10", "program": "dft", "energy_above_hull_meV_per_atom": 37, "magnetic_order": "none"}, "notes_on_the_results": {"notes": ["The lowest value by direction isn't settled, since much of it is tunnelling between modes, which this method overestimates across weakly bound layers or chains. So only the highest counts as a value.", "The conductivity would be 16% higher without four-phonon scattering, and 2% lower in the relaxation-time approximation.", "Our own correction for the longest sound waves, which phono3py's mesh samples poorly, gives 6% of the conductivity.", "The grains' walls are taken to scatter every phonon. The conductivity in grains includes 0.22 W/(m K) of tunnelling, which was calculated again with the walls' scattering added to the modes' widths.", "Tunnelling isn't calculated again for the mean values without four-phonon scattering and with one isotope of each element, but is held at 0.22 W/(m K).", "By the fitted force constants, the lowest optical mode at Γ is 29 cm⁻¹, moving the atoms mostly perpendicular to c, with 82% of its kinetic energy on Bi and 18% on Se (16% on Se1); and the lowest mode of the waves that double the cell, at q = (0, 0, 3/2), is 16 cm⁻¹, moving the atoms mostly perpendicular to c, with 58% of its kinetic energy on Bi and 33% on Se (17% on Se2 and 16% on Se1). Under 40 cm⁻¹ the fit can be off by tens of cm⁻¹, and can hide a weak instability. A mode can be low because its atoms are heavy, so these shares needn't show which atom is held most loosely.", "At 600 K its phonons are strongly damped. Heat then also shifts their frequencies, which is left out, and can change the value by a third or more.", "A separate calculation of its harmonic spectrum, by frozen waves, found no imaginary mode at its own wavevectors."]}, "run_times": {"this_property": ["Drawing of randomly displaced supercells: 1 s on 4 vCPUs (Intel Xeon).", "r²SCAN+rVV10 single point, 114 runs: from 6 s (28 atoms, 12 k-points) to 30 s (35 atoms, 24 k-points) on 16 vCPUs, summing to 24 min.", "r²SCAN+rVV10 single point, 4 runs (35 atoms, 4 k-points): 22 to 26 s each on 4 vCPUs (AMD EPYC), summing to 97 s.", "r²SCAN DFPT permittivity and Born charges with their ground state (7 atoms, 128 k-points, 432-point k-mesh for the density and further k-points of its own for the field's response): 53 s on 16 vCPUs (AMD EPYC).", "phono3py and FourPhonon, phonon Boltzmann transport with three-phonon scattering and randomly sampled four-phonon processes, after a fit of force constants to given forces (7 atoms, 1,521 three-phonon q-points): 3.3 min on 16 vCPUs (AMD EPYC).", "Together these used 7.6 vCPU-hours."]}}